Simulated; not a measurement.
{"formula": "NaAlSe2", "space_group": "I4/mcm", "property": "lattice thermal conductivity", "of": {"temperature_K": 600}, "method": {"name": "the phonons' Boltzmann equation with three-phonon, four-phonon and isotope scattering, and wave-like tunnelling between branches, on forces from r²SCAN", "program": "The DFT code, phono3py 4.13 and FourPhonon 1.3, with our own scripts for the force constants", "known_error": "In our tests near 300 K, some in PBEsol, crystals that were too anharmonic for this method or had imaginary modes came out at 0.3 to 4 times the measured value."}, "notes": ["The crystal is taken as perfectly ordered, and any mixing of its elements on one kind of site, as in a solid solution, would usually lower the conductivity, and greatly if their masses differ widely.", "Wavevectors q are in the reciprocal axes of the conventional cell.", "The remaining notes are on the crystal's structure and ground state.", "A real form can lie above another if it is made at high pressure or temperature. DFT can also misrank two forms, as r²SCAN puts rutile above anatase, and hcp Co above bcc.", "The gap in r²SCAN is typically 20 to 30% too narrow, by our tests."], "caution": "Some of these results are doubtful; see the notes after them.", "structure": {"cell": {"a": 7.64, "c": 6.339}, "sites": [["Na", "4a", 0, 0, 0.25], ["Al", "4b", 0, 0.5, 0.25], ["Se", "8h", 0.1681, 0.6681, 0]], "relaxed_in": "r²SCAN", "starting_structure": "a calculated one from the Materials Project"}, "values": {"conductivity_W_per_m_K": null}, "ground_state": {"method": "r²SCAN", "program": "dft", "energy_above_hull_meV_per_atom": 24, "magnetic_order": "none"}, "notes_on_the_results": {"notes": ["The conductivity isn't settled, since at 600 K the calculated widths of its phonons are on average 28.1% of their frequencies, counting none as over 100%, and we trust this perturbation theory only up to 8%. Without four-phonon scattering, whose calculated rates are unsure once they are so high, the mean width would be 8.2%. The fitted force constants give no imaginary phonon.", "The solution itself came to 0.61 W/(m K), as a mean over directions. That and the figures below may be far off, and count as no values. In our tests, crystals that were too anharmonic mostly came out at 0.4 to 0.9 times their measured conductivities, but CuI at 4 times. The force constants were fitted to the forces in 90 randomly displaced supercells, with Born charges found by perturbation theory with r²SCAN.", "By direction, the solution came to 0.34 W/(m K) in the plane of a and b, and 1.16 along c.", "The heat capacity is 1.76 MJ/(m³ K). In displacements as large as classical thermal motion's, the cubic forces are 27% of the harmonic ones. The strongest bonds set that figure, which says little of a loosely held atom. Over all the modes, most of which carry little heat, the phonons' widths are on average 28.1% of their frequencies, and would be 8.2% without four-phonon scattering. Four-phonon collisions make 40% of the scattering of those that carry the heat.", "Half of the heat is carried by phonons below 108 cm⁻¹, and nine tenths below 386, in a spectrum that reaches 440 and whose widest gap runs from 213 to 292. Half is carried by free paths of over 1.2 nm, in modes that hold 5.3% of the heat capacity. Half is carried by phonons that are faster than 2.2 km/s, and half by those that live longer than 0.65 ps. These medians follow whichever modes still carry the heat, so more scattering can raise them. Those figures are of the mean over directions. In the worst one, half of the heat is carried by modes that hold 1.1% of the heat capacity, and the carriers' velocities have a median component that way of 1.3 km/s, and their lifetimes a median of 0.85 ps. In the best, those are 4.4%, 2.2 km/s and 0.58 ps.", "By frequency, in steps of 50 cm⁻¹ from zero, the shares of the heat are 39, 10, 16, 8, 1, 0, 4, 15 and 7%. By branch, counted from the lowest at each wavevector, the first 6 carry 9, 14, 19, 0, 1 and 1%, and the other 18 together 55%.", "These are the 8 modes with the largest shares of the heat on this mesh of 1,458 wavevectors, each with its number of equivalent wavevectors, its frequency, speed and lifetime, and their joint share: branch 3 at q = (1/9, 0, 1/9), ×8, 35 cm⁻¹, 5.1 km/s, 4.7 ps, 6.1%; branch 3 at q = (0, 0, 1/9), ×2, 33 cm⁻¹, 5.5 km/s, 11 ps, 5.5%; branch 3 at q = (1/9, 1/9, 1/9), ×8, 37 cm⁻¹, 4.5 km/s, 2.4 ps, 2.1%; branch 2 at q = (2/9, 1/9, 1/9), ×16, 33 cm⁻¹, 2.7 km/s, 2.7 ps, 1.4%; branch 2 at q = (1/9, 0, 0), ×4, 11 cm⁻¹, 2.2 km/s, 9.7 ps, 1.2%; branch 2 at q = (1/9, 1/9, 1/9), ×8, 26 cm⁻¹, 2.8 km/s, 3.4 ps, 1.1%; branch 3 at q = (1/9, 1/9, 0), ×4, 26 cm⁻¹, 3.6 km/s, 3.3 ps, 1.0%; branch 3 at q = (2/9, 1/9, 1/9), ×16, 44 cm⁻¹, 3.5 km/s, 0.96 ps, 0.8%. The modes nearest Γ also stand for the longer waves that the mesh misses, so their shares, and those of the lowest frequencies, depend on the mesh. The four-phonon rates are sampled at random, so the lifetime and share of a mode that is scattered mostly that way can be far off.", "It would be 88% higher without four-phonon scattering, the same with one isotope of each element, and 1% lower by relaxation times, which treat every collision as resisting the flow. The rise without four-phonon scattering is more than those collisions' share suggests, partly since it rests on modes with little other scattering, which are sampled coarsely. Tunnelling between modes gives 33% of it, or 0.20 W/(m K), which is left out of the shares of the heat above. Our own correction for the longest sound waves, which phono3py's mesh samples poorly, gives 6% of the conductivity. In grains of 100 nm, whose walls scatter every phonon, it is 0.58 W/(m K), or 95% as much. That includes 0.20 W/(m K) of tunnelling, which was calculated again with the walls' scattering added to the modes' widths. Of the heat in those grains, tunnelling aside, half is carried below 113 cm⁻¹ and nine tenths below 388, and the lowest three branches carry 39%. With tunnelling, the conductivity within such a grain is 0.33 W/(m K) along a, 0.33 along b and 1.10 along c. Tunnelling isn't calculated again for the mean values without four-phonon scattering and with one isotope of each element, but is held at 0.20 W/(m K).", "By the fitted force constants, the lowest optical mode at Γ is 63 cm⁻¹, moving the atoms mostly perpendicular to c, with 99% of its kinetic energy on Na; and the lowest mode of the waves that double the cell, at q = (1/2, 1/2, 0), is 40 cm⁻¹, moving the atoms mostly perpendicular to c, with 87% of its kinetic energy on Se and 13% on Al. A mode can be low because its atoms are heavy, so these shares needn't show which atom is held most loosely.", "At 600 K its phonons are strongly damped. Heat then also shifts their frequencies, which is left out, and can change the value by a third or more.", "A separate calculation of its harmonic spectrum, by frozen waves, found no imaginary mode at its own wavevectors.", "The remaining notes are on the crystal's structure and ground state.", "The crystal lies 24 meV per atom above another structure of this formula, one from our own calculations in space group I-42d."]}, "run_times": {"this_property": ["Drawing of randomly displaced supercells: 1 s on 4 vCPUs (AMD EPYC).", "r²SCAN single point, 34 runs: from 6 s (40 atoms, 9 k-points) to 24 s (24 atoms, 36 k-points) on 16 vCPUs, summing to 5.9 min.", "r²SCAN single point, 60 runs: from 10 s (24 atoms, 12 k-points) to 71 s (40 atoms, 9 k-points) on 4 vCPUs, summing to 27 min.", "r²SCAN DFPT permittivity and Born charges with their ground state (8 atoms, 45 k-points, further k-points of its own for the field's response): 24 s on 4 vCPUs (Intel Xeon Platinum 8375C).", "phono3py and FourPhonon, phonon Boltzmann transport with three-phonon scattering and randomly sampled four-phonon processes, after a fit of force constants to given forces (8 atoms, 1,458 three-phonon q-points): 3.5 min on 16 vCPUs (AMD EPYC).", "Together these used 4.3 vCPU-hours."]}}